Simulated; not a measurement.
{"formula": "Rb2SrThSe4", "space_group": "P2/m", "property": "orbital make-up of the electronic states", "method": {"name": "r²SCAN+rVV10, with Löwdin's projections of the states", "program": "our DFT code", "known_error": "In our tests on 61 crystals, our DFT code and VASP agreed within 0.05 eV on a centre and 1 point on a share nine times in ten, but another choice of orbitals often changes a share by 10 to 60% of itself, and typically moves a centre by 0.1 eV, or by 0.3 for an early metal's d and 0.7 for a metal's p."}, "notes": ["Our DFT code projects the states on free atoms' orbitals, made orthogonal by Löwdin's method, and our own script averages over energy, so counts and shares are approximate.", "A shell's centre is the mean energy of the middle 80% of its filled states, over all its element's atoms, and its marks are the means around their 10% and 90% points. Its count includes its share of the bonds, so a formally empty shell has one too.", "Energies are from the valence-band top, and states are counted down to −12 eV, or −17 for Rb 4p, Th 6d and Se 4p. A shell may have gaps between its marks, so its centre is a mean and needn't be a level. Weight in a distant band can pull a mark far out, and the centre too.", "The shares of the highest filled and the lowest empty state are means over any states that are degenerate with them. Those within 0.3 eV can differ, since a flatter band nearby can outweigh that state.", "In reality the 5f states of Th are much changed by spin–orbit coupling and by correlation, which are left out, so their figures are only a rough guide.", "The rest of the states lies in shells that aren't named, such as most elements' outer s, or in no orbital, as between the atoms. Most metals' empty p shells aren't projected on, so their neighbours' counts and shares take in part of that weight.", "The empty d shell of Sr is projected on for the shares, and not for the counts.", "The d shells of Sr and Th are wide enough to take in part of the neighbours' states, so their weight in the filled states can be too high.", "The f shell of Th is empty in the free atom, so its count is mixed in from other states, and its weight in the filled states depends much on the projection.", "r²SCAN puts the empty f levels of Th too low, so their share of the lowest empty states can be too high.", "These states are calculated without spin–orbit coupling, which would split Rb 4p, Se 4p, Th 5f and Th 6d.", "The remaining notes are on the crystal's structure and ground state.", "The gap in r²SCAN+rVV10 is typically 20 to 30% too narrow, by our tests."], "structure": {"cell": {"a": 7.667, "b": 4.425, "c": 8.277, "beta": 107.81}, "sites": [["Rb", "1a", 0, 0, 0], ["Rb", "1e", 0.5, 0.5, 0], ["Sr", "1f", 0, 0.5, 0.5], ["Th", "1g", 0.5, 0, 0.5], ["Se", "2m", 0.2554, 0, 0.7049], ["Se", "2n", 0.2809, 0.5, 0.2969]], "relaxed_in": "r²SCAN+rVV10", "starting_structure": "a calculated one from the Alexandria database"}, "values": {"filled_shells": {"Rb 4p": {"electrons_per_atom": 6.0, "centre_eV": -10.26, "lower_mark_eV": -10.8, "upper_mark_eV": -9.8}, "Th 6d": {"electrons_per_atom": 2.3, "centre_eV": null, "lower_mark_eV": null, "upper_mark_eV": -1.1}, "Th 5f": {"electrons_per_atom": 0.6, "centre_eV": -0.81, "lower_mark_eV": -3.4, "upper_mark_eV": -0.3}, "Se 4p": {"electrons_per_atom": 5.0, "centre_eV": -1.18, "lower_mark_eV": -2.3, "upper_mark_eV": -0.4}}, "shares_within_0.3_eV_of_the_valence_band_top_percent": {"Se 4p": 90, "Th 5f": 4, "Th 6d": 1, "Sr 4d": 1, "the rest": 3}, "shares_within_0.3_eV_of_the_conduction_band_bottom_percent": {"Th 6d": 66, "Se 4p": 7, "Th 5f": 5, "Sr 4d": 5, "the rest": 18}, "shares_of_the_highest_filled_state_percent": {"Se 4p": 92, "Th 5f": 6, "the rest": 2}, "shares_of_the_lowest_empty_state_percent": {"Th 6d": 66, "Sr 4d": 9, "Se 4p": 5, "the rest": 19}}, "ground_state": {"method": "r²SCAN+rVV10", "program": "our DFT code", "energy_above_hull_meV_per_atom": 1, "magnetic_order": "none"}, "notes_on_the_results": {"notes": ["Part of Th 6d lies far down, among the s bands, which pull its lower mark down to −11.2 eV, and can pull its centre too, which comes out at −2.74 eV, so neither is given as a value.", "The highest energy at which Rb 4p holds most of the states is −9.60 eV, and the next band begins 6.75 eV above that."]}, "run_times": {"this_property": ["Our DFT code, r²SCAN+rVV10 single point with density of states, 2 runs (8 atoms, 96 k-points, 728-point k-mesh for the density of states): 16 s each on 16 vCPUs (AMD EPYC).", "Of these, the runs added for the analysis of the shells (methods run: r²SCAN+rVV10) used 4.3 vCPU-minutes.", "Of these, the runs added for the analysis of the band edges (methods run: r²SCAN+rVV10) used 4.3 vCPU-minutes.", "A calculation may also rest on runs that weren't added for it."]}}